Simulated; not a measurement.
{"formula": "CrCo2Pd9", "space_group": "P4/mmm", "property": "magnetic ground state among collinear orders", "method": {"name": "r²SCAN", "program": "dft", "known_error": "On metals of V to Ni other than oxides and halides in our tests, it told rightly whether a magnet has a net moment or is an antiferromagnet in 82 of 96, made strong magnets' net moments 14% too large on average, and gave moments to 13 of 22 that have no magnetic order. Its competing phases and elements may have used any of our builds. Put on one zero, their energies agreed within 0.13 meV per atom in nine of ten, but about one magnetic run in fifty ended in another state."}, "notes": ["The moments are spins alone, and a site's is that within a sphere whose radius is about 0.4 of its atom's shortest bond.", "r²SCAN puts the magnetic metals Cr, Fe and Co too low in energy beside many of their compounds, so one that has been made can seem unstable, most of all where that element is among its competing phases.", "Plain r²SCAN's moments in the antiferromagnetic metals that we tested were about right where the measured ones are large, but 1 to 2 μB too high where those are about 2 μB or less. Plain r²SCAN also gives moments, small or large, to many metals that have no magnetic order."], "caution": "Some of these results are doubtful; see the notes after them.", "structure": {"cell": {"a": 3.845, "c": 11.705}, "sites": [["Cr", "1a", 0, 0, 0], ["Co", "2g", 0, 0, 0.3357], ["Pd", "1c", 0.5, 0.5, 0], ["Pd", "2e", 0, 0.5, 0.5], ["Pd", "2h", 0.5, 0.5, 0.3345], ["Pd", "4i", 0, 0.5, 0.1691]], "relaxed_in": "r²SCAN", "starting_structure": "a calculated one from the Alexandria database"}, "values": {"magnetic_order": "antiferromagnetic", "kind_of_order_is_decided_in_this_method": true, "net_moment_μB_per_formula_unit": 0.0, "site_moments_μB": {"Cr": [3.36, -3.36], "Co": [2.39, -2.39]}, "list_of_orders": [{"order": "the ground state's order (spins opposed in all of the Cr–Cr pairs at 3.84 Å, none of the Co–Co pairs at 3.89 Å and none of the Co–Cr pairs at 3.93 Å)", "energy_meV_per_magnetic_atom": -29}, {"order": "spins opposed in half of the Cr–Cr pairs at 3.84 Å, all of the Co–Co pairs at 3.89 Å and none of the Co–Cr pairs at 3.93 Å", "energy_meV_per_magnetic_atom": -11.7}, {"order": "spins opposed in half of the Cr–Cr pairs at 3.84 Å, none of the Co–Co pairs at 3.89 Å and all of the Co–Cr pairs at 3.93 Å", "energy_meV_per_magnetic_atom": -1.6}, {"order": "parallel spins", "energy_meV_per_magnetic_atom": 0}, {"order": "Co opposed to Cr (spins opposed in none of the Cr–Cr pairs at 3.84 Å, none of the Co–Co pairs at 3.89 Å and all of the Co–Cr pairs at 3.93 Å)", "energy_meV_per_magnetic_atom": 2.2}]}, "ground_state": {"method": "r²SCAN", "program": "dft", "energy_above_hull_meV_per_atom": 33}, "notes_on_the_results": {"notes": ["By their coarse meshes of k-points, the list's energies can be several meV off.", "Spins are opposed in 4/5 of the Co–Co pairs at 3.85 Å and in all of the Cr–Cr pairs at 3.85 Å. The spins form alternating (110) layers, 2.7 Å apart.", "This is the lowest state found from 14 collinear starts. The list's distances and energies, per Cr or Co atom, are from rougher runs with fewer k-points, on the structure relaxed from parallel spins. With the two compared states relaxed and with the full k-points, this state lies 25 meV per Cr or Co atom below parallel spins. The list leaves out further states, from −1.0 up."]}}